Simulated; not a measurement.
{"formula": "HgNpSnBr6", "space_group": "P312", "property": "band gap", "method": {"name": "HSE06, without phonons or spin–orbit coupling", "program": "dft", "known_error": "We have no test on such magnets, and in our tests on four magnetic dioxides of actinides HSE06 missed the measured gap by 0.3 eV on average."}, "notes": ["The least direct gap is taken within one spin.", "Spin–orbit coupling, which is left out, splits a partly filled f shell, and may change this gap markedly.", "The remaining notes are on the crystal's structure and ground state.", "A partly filled 5f shell has several states in r²SCAN, and a calculation can end in one that is up to 0.1 eV per atom above the lowest, with another gap and another ranking of the magnetic orders.", "The ground state's moments on neptunium are the spins alone, without the orbital moments that spin–orbit coupling brings. The real moments on neptunium, and their order, may be quite different, or they may vanish.", "r²SCAN puts the filled 5f levels of neptunium too high and the empty ones too low, so the real gap may be much wider than r²SCAN's, as it was by 1.5 to 2 eV in our tests of three dioxides.", "r²SCAN+rVV10 can choose the wrong magnetic order, or give one to a crystal that really has none."], "caution": "The crystal's structure or ground state is in some doubt; see the notes after the results.", "values": {"band_gap_eV": 1.04, "gap_type": "indirect", "valence_top_at": "Γ", "conduction_bottom_at": "L", "least_direct_gap_eV": 1.1, "least_direct_gap_at": "Γ", "band_gap_with_spin_orbit_eV": null}, "structure": {"cell": {"a": 7.531, "c": 7.118}, "sites": [["Hg", "1a", 0, 0, 0], ["Np", "1d", "1/3", "2/3", 0.5], ["Sn", "1f", "2/3", "1/3", 0.5], ["Br", "6l", 0.0182, 0.3822, 0.274]], "relaxed_in": "r²SCAN+rVV10", "starting_structure": "a calculated one from the Alexandria database"}, "ground_state": {"method": "r²SCAN+rVV10", "program": "dft", "energy_above_hull_meV_per_atom": 152, "band_gap_eV": 0.4, "band_gap_with_spin_orbit_eV": 0.34, "magnetic_order": "ferromagnetic", "kind_of_order_is_decided_in_this_method": false}, "notes_on_the_results": {"notes": ["Both edges belong to the majority spin.", "HSE06 with spin–orbit coupling isn't set up here for magnets. The change that the coupling makes in r²SCAN+rVV10 would leave a gap of 0.98 eV, but what it does to this partly filled shell there needn't hold in HSE06.", "The remaining notes are on the crystal's structure and ground state.", "The crystal's relaxation moved far from the starting structure.", "The crystal's strongest bonds, judged by their lengths, formed layers before its relaxation, and now form a three-dimensional network.", "The magnetic order is undecided, since the lowest states are too close to rank with confidence.", "The gap depends on the order: in r²SCAN+rVV10 and on the same k-points, another state, with opposed spins and no net moment, has a gap that is 0.10 eV wider."]}, "run_times": {"this_property": ["HSE06 single point with band energies, 2 runs (9 atoms, 3×3×3 k-mesh, bands at 5 k-points, spin-polarised): 2.5 to 4.3 min each on 16 vCPUs.", "PBEsol+U single point, 2 runs (9 atoms, 2×2×2 k-mesh, spin-polarised): 8 to 15 s each on 4 vCPUs (Intel Xeon).", "PBEsol+U search for the lowest filling of the orbitals (9 atoms, 2×2×2 k-mesh, spin-polarised, light settings): 88 s on 4 vCPUs (Intel Xeon).", "Together these used 1.9 vCPU-hours."]}}